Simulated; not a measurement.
{"material": "Ta2Se8I", "space_group": "I422 (97)", "method": "Plane-wave PAW DFT in our DFT code, on a perfect, fully ordered crystal, which may really be disordered, or stable only at another pressure or temperature. The main method, r²SCAN, relaxed it at 0 K within its space group, and searched its primitive cell for a lower electronic or magnetic state. Its Fermi surface is in r²SCAN, PBEsol, LAK (the meta-GGA of Lebeda, Aschebrock and Kümmel), HSE06 and r²SCAN with spin–orbit coupling, all from that structure and any moments, with no further search. Spin–orbit coupling is left out unless it's named. The interpolated bands were cut into sheets at a row of energies, for a thermal mean at 295 K, and Chambers's formula was summed over the electrons' semiclassical orbits on them, without magnetic breakdown. Except in any section on phonons, the scattering isn't calculated. Every state is assumed to have either the same mean free path λ or the same relaxation time, whose size then cancels from the weak-field Hall coefficient. In r²SCAN, PBEsol, LAK and HSE06 the sheets are the program's coarser ones, since the run with the usual ones failed. The Hall tensors for assumed scattering in r²SCAN, PBEsol, LAK and HSE06, at 295 and 0 K, and any bands' parts of them, come instead from further runs, in which our own code summed the weak-field limit of Chambers's formula over the sheets' triangles, with no orbits. Those sheets were cut at the usual accuracy. In r²SCAN, PBEsol, LAK and HSE06 that sum took a denser row of energies, since its terms change sharply with energy.", "definitions": "The Hall tensor R is that of E = (R B) × J, and is negative for electrons. Its mean is a third of its trace. The Hall density is 1/|eR|, from that mean, and counts the carriers only for a single round pocket. ρλ is the resistivity times an equal path, and its mean is that of the mean conductivity. The Hall mobility is the size of the mean R over the mean resistivity, so in an anisotropic metal it mixes directions. It's left out where the anisotropy is extreme, or puts it above the mobility for every choice of axes. The ballistic conductance is per area of the named plane. x lies along a, y in the plane of a and b, and z at right angles to both.", "tests": "Our tests, as shares of a Hall tensor's largest component (or of 0.5e-10 m³/C, if that is more), for assumed scattering: in the main method, finer meshes and sheets moved about 4,000 metals' tensors at 0 K by a median 0.3%, about one in 100 by over 10%, and the worst by 56%. Our own sum over the triangles stands in for the orbits where the usual sheets failed, where ρλ differs over tenfold between directions, or where the tensors at 0 and 295 K lie very far apart. In PBEsol, VASP with BoltzTraP2 repeated 131 cells of up to 8 atoms within a median 2.5% for equal paths and 5% for equal times, though a tenth were over about 20% off, and the worst 73%. The finer settings moved the mean transverse magnetoresistance at 100 T nm by a median 0.3% of itself and up to 20%, where it's over 0.001%. HSE06's k-mesh is twice as coarse as the others', and neither it nor the phonons' meshes were tested.", "lab_check": "Our Hall coefficients missed their lab check, which was fixed beforehand for equal paths. In 15 nonmagnetic compounds at room temperature, two of them silicides and none an aluminide, the main method's differed from the measured ones by a median 59%, with one sign wrong, and 5 of 14 elements' signs were wrong too. For equal times the compounds' differed by 57%, with no sign wrong. With the phonons' own scattering they differed by 39%, with no sign wrong, in the 14 that gave a value. Most of the measurements are of films or were read off figures, and three doubtful ones were left out. Other studies of three of our worst misses, which we looked for only afterwards, differ from those used by up to tenfold and lie nearer to ours, so these figures may overstate our errors up to twofold.", "doubts": ["Dispersion may matter to its structure, and was left out, so any weakly bound layers or chains may lie too far apart.", "Some of these results are doubtful; see the notes after them."], "with_the_phonons'_scattering": "Its phonons weren't calculated, so its stability is unchecked too.", "Hall_coefficient_at_295_K_for_assumed_scattering_1e-10_m3_C": {"r²SCAN": {"equal_mean_free_paths": {"field along a": 53.8, "field along c": -309.0, "mean": -67.2}, "equal_relaxation_times": {"field along a": 18.6, "field along c": -183.0, "mean": -48.5}}, "PBEsol": {"equal_mean_free_paths": {"field along a": 73.7, "field along c": -257.0, "mean": -36.6}, "equal_relaxation_times": {"field along a": 33.9, "field along c": -188.0, "mean": -40.2}}, "LAK": {"equal_mean_free_paths": {"field along a": 55.0, "field along c": -304.0, "mean": -64.6}, "equal_relaxation_times": {"field along a": 13.8, "field along c": -171.0, "mean": -47.8}}, "HSE06": {"equal_mean_free_paths": {"field along a": 51.1, "field along c": -324.0, "mean": -74.0}, "equal_relaxation_times": {"field along a": 14.8, "field along c": -200.0, "mean": -56.7}}}, "its_mean_for_equal_paths": {"sign": "All 4 methods with a value have it negative, though they share that assumption.", "range_across_methods_1e-10_m3_C": 37.4, "as_percent_of_their_mean_size": 62.0}, "from_that_mean": {"r²SCAN": {"sign": "as of electrons", "Hall_density_1e22_per_cm3": 0.0929, "Hall_density_per_atom": 0.0258}, "PBEsol": {"sign": "as of electrons", "Hall_density_1e22_per_cm3": 0.171, "Hall_density_per_atom": 0.0474}, "LAK": {"sign": "as of electrons", "Hall_density_1e22_per_cm3": 0.0967, "Hall_density_per_atom": 0.0269}, "HSE06": {"sign": "as of electrons", "Hall_density_1e22_per_cm3": 0.0843, "Hall_density_per_atom": 0.0234}}, "by_band_in_r²SCAN_for_equal_paths": {"about": "The bands near the Fermi level, upwards in energy, but for those with next to no part. Two that a screw axis sticks together on a face of the zone count as one.", "bands": [{"percent_of_the_conductivity": 49.9, "part_of_the_mean_Hall_coefficient_1e-10_m3_C": 489.0}, {"percent_of_the_conductivity": 50.1, "part_of_the_mean_Hall_coefficient_1e-10_m3_C": -556.0}]}, "magnetoresistance": {"about": "The rise of the resistivity in a field, in % and to no finer than 0.001, for equal paths. It depends only on the field times the path. A mean is over fields and currents along x, y and z. These values have no lab check.", "transverse_mean": {"r²SCAN": {"100 T nm": 4.7, "1000 T nm": 54.0}, "PBEsol": {"100 T nm": 6.3, "1000 T nm": 71.0}, "LAK": {"100 T nm": 4.6, "1000 T nm": 48.0}, "HSE06": {"100 T nm": 4.5, "1000 T nm": 51.0}}, "longitudinal_mean": {"r²SCAN": {"100 T nm": 4.4, "1000 T nm": 62.0}, "PBEsol": {"100 T nm": 5.6, "1000 T nm": 69.0}, "LAK": {"100 T nm": 3.9, "1000 T nm": 54.0}, "HSE06": {"100 T nm": 4.2, "1000 T nm": 61.0}}, "in_r²SCAN_at_100_T_nm": {"field along x": {"current along x": 6.5, "current along y": 9.0, "current along z": 3.9}, "field along y": {"current along x": 8.7, "current along y": 6.3, "current along z": 4.0}, "field along z": {"current along x": 1.3, "current along y": 1.4, "current along z": 0.35}}}, "Fermi_surface": {"r²SCAN": {"rho_lambda_1e-16_ohm_m2": {"along a": 3180.0, "along c": 41.0, "mean": 120.0}, "mean_speed_1e5_m_s": 5.36, "ballistic_conductance_1e15_S_m2": {"(001)": 0.123, "(100)": 0.0103, "(110)": 0.0115, "(101)": 0.0743, "(111)": 0.0581}}, "PBEsol": {"rho_lambda_1e-16_ohm_m2": {"along a": 2610.0, "along c": 44.5, "mean": 129.0}, "mean_speed_1e5_m_s": 4.9, "ballistic_conductance_1e15_S_m2": {"(001)": 0.114, "(100)": 0.0109, "(110)": 0.0118, "(101)": 0.0688, "(111)": 0.0538}}, "LAK": {"rho_lambda_1e-16_ohm_m2": {"along a": 3370.0, "along c": 40.3, "mean": 118.0}, "mean_speed_1e5_m_s": 5.61, "ballistic_conductance_1e15_S_m2": {"(001)": 0.126, "(100)": 0.0101, "(110)": 0.0113, "(101)": 0.0756, "(111)": 0.0591}}, "HSE06": {"rho_lambda_1e-16_ohm_m2": {"along a": 3990.0, "along c": 40.3, "mean": 119.0}, "mean_speed_1e5_m_s": 6.42, "ballistic_conductance_1e15_S_m2": {"(001)": 0.125, "(100)": 0.00931, "(110)": 0.0104, "(101)": 0.0754, "(111)": 0.0589}}}, "at_0_K": {"Hall_coefficient_1e-10_m3_C": {"r²SCAN": {"equal_mean_free_paths": {"field along a": 3980.0, "field along c": 13100.0, "mean": 7040.0}, "equal_relaxation_times": {"field along a": 795.0, "field along c": -144.0, "mean": 482.0}}, "PBEsol": {"equal_mean_free_paths": {"field along a": -1720.0, "field along c": -2190.0, "mean": -1880.0}, "equal_relaxation_times": {"field along a": 628.0, "field along c": -252.0, "mean": 335.0}}, "LAK": {"equal_mean_free_paths": {"field along a": 4670.0, "field along c": 15300.0, "mean": 8230.0}, "equal_relaxation_times": {"field along a": 773.0, "field along c": -259.0, "mean": 429.0}}, "HSE06": {"equal_mean_free_paths": {"field along a": 2870.0, "field along c": 15000.0, "mean": 6900.0}, "equal_relaxation_times": {"field along a": 585.0, "field along c": -559.0, "mean": 204.0}}}, "largest_change_of_a_component_with_finer_meshes_and_sheets_in_r²SCAN": {"equal_mean_free_paths": {"1e-10_m3_C": 23.0, "percent_of_the_largest_component": 0.2}, "equal_relaxation_times": {"1e-10_m3_C": 2.3, "percent_of_the_largest_component": 0.3}}}, "copper_calculated_likewise": {"Hall_coefficient_at_295_K_1e-10_m3_C": {"with_the_phonons'_scattering": {"r²SCAN": -0.399, "PBEsol": -0.389, "RPBE": -0.477}, "equal_mean_free_paths": {"r²SCAN": -0.357, "PBEsol": -0.358, "LAK": -0.35, "HSE06": -0.375}, "equal_relaxation_times": {"r²SCAN": -0.452, "PBEsol": -0.453, "LAK": -0.444, "HSE06": -0.472}}, "transverse_magnetoresistance_at_100_T_nm_percent": {"r²SCAN": 0.027, "PBEsol": 0.027, "LAK": 0.027, "HSE06": 0.028}}, "structure_in_r²SCAN": {"conventional_cell": {"lengths_A": [9.7333, 9.7333, 12.9127], "angles_deg": [90.0, 90.0, 90.0]}, "primitive_vectors_A": [[-4.8666, 4.8666, 6.4564], [4.8666, -4.8666, 6.4564], [4.8666, 4.8666, -6.4564]], "fractional_sites": [["Ta", 0.5, 0.0, 0.5], ["Ta", 0.0, 0.5, 0.5], ["Ta", 0.75, 0.25, 0.5], ["Ta", 0.25, 0.75, 0.5], ["Se", 0.6591, 0.4139, 0.3339], ["Se", 0.0799, 0.3251, 0.6661], ["Se", 0.4139, 0.0799, 0.7548], ["Se", 0.3251, 0.6591, 0.2452], ["Se", 0.9201, 0.5861, 0.2452], ["Se", 0.3409, 0.6749, 0.7548], ["Se", 0.6749, 0.9201, 0.3339], ["Se", 0.5861, 0.3409, 0.6661], ["Se", 0.1966, 0.9994, 0.435], ["Se", 0.5644, 0.7616, 0.565], ["Se", 0.9994, 0.5644, 0.8028], ["Se", 0.7616, 0.1966, 0.1972], ["Se", 0.4356, 0.0006, 0.1972], ["Se", 0.8034, 0.2384, 0.8028], ["Se", 0.2384, 0.4356, 0.435], ["Se", 0.0006, 0.8034, 0.565], ["I", 0.1548, 0.1548, 0.0], ["I", 0.8452, 0.8452, 0.0]]}, "notes_on_the_results": {"doubts": ["In HSE06 the program found a gap on its coarse mesh, and warned that it may be false.", "In r²SCAN its bands' parts of the mean Hall coefficient for equal paths nearly cancel, so unequal scattering could change even its sign.", "In r²SCAN its ρλ differs 78-fold between directions, so a polycrystal's Hall coefficient can lie far from this mean.", "In r²SCAN, PBEsol, LAK and HSE06 it conducts so poorly in some direction that the Hall components with the current or the Hall voltage along it, and so their mean, may be numerically unsure."]}, "run_times": ["relaxation of the crystal in our DFT code, with no result as it ran out of memory: 1,926 s on 32 vCPUs (AMD EPYC 9755).", "r²SCAN relaxation of the crystal, with a search for lower electronic states, in our DFT code (22 atoms): 133 s on one H100.", "r²SCAN Fermi sheets at 0 K, with their orbits in a magnetic field, in our DFT code, 2 runs (22 atoms): 234 to 540 s each on 16 vCPUs (AMD EPYC 9755, Intel Xeon).", "r²SCAN Fermi sheets at 295 K, with their orbits in a magnetic field, in our DFT code, in which at least one calculation stopped for want of memory: 304 s on 16 vCPUs (AMD EPYC 9755).", "r²SCAN Fermi sheets at 295 K, with their orbits in a magnetic field, in our DFT code (22 atoms): 362 s on 16 vCPUs (AMD EPYC 9755).", "PBEsol Fermi sheets at 295 K, with their orbits in a magnetic field, in our DFT code, in which at least one calculation stopped for want of memory: 177 s on 16 vCPUs (Intel Xeon).", "PBEsol Fermi sheets at 295 K, with their orbits in a magnetic field, in our DFT code (22 atoms): 190 s on 16 vCPUs (Intel Xeon).", "PBEsol Fermi sheets at 0 K, with their orbits in a magnetic field, in our DFT code (22 atoms): 221 s on 16 vCPUs (Intel Xeon).", "LAK Fermi sheets at 295 K, with their orbits in a magnetic field, in our DFT code, in which at least one calculation stopped for want of memory: 396 s on 16 vCPUs (AMD EPYC 9755).", "LAK Fermi sheets at 295 K, with their orbits in a magnetic field, in our DFT code (22 atoms): 367 s on 16 vCPUs (Intel Xeon).", "LAK Fermi sheets at 0 K, with their orbits in a magnetic field, in our DFT code (22 atoms): 186 s on 16 vCPUs (AMD EPYC).", "HSE06 Fermi sheets at 295 K, with their orbits in a magnetic field, in our DFT code, in which at least one calculation stopped for want of memory: 527 s on 16 vCPUs (Intel Xeon).", "HSE06 Fermi sheets at 295 K, with their orbits in a magnetic field, in our DFT code (22 atoms): 577 s on 16 vCPUs (AMD EPYC 9755).", "HSE06 Fermi sheets at 0 K, with their orbits in a magnetic field, in our DFT code (22 atoms): 990 s on 16 vCPUs (AMD EPYC 9755).", "r²SCAN with spin–orbit coupling Fermi sheets at 295 K, with their orbits in a magnetic field, in our DFT code, in which at least one calculation stopped for want of memory, 2 runs: 673 to 1,188 s each on 16 vCPUs (Intel Xeon).", "r²SCAN with spin–orbit coupling Fermi sheets at 295 K, with their orbits in a magnetic field, in our DFT code (22 atoms): 608 s on 32 vCPUs (AMD EPYC 9755).", "r²SCAN with spin–orbit coupling Fermi sheets at 0 K, with their orbits in a magnetic field, in our DFT code, in which at least one calculation stopped for want of memory: 1,249 s on 16 vCPUs (Intel Xeon).", "r²SCAN with spin–orbit coupling Fermi sheets at 0 K, with their orbits in a magnetic field, in our DFT code (22 atoms): 770 s on 32 vCPUs (AMD EPYC 9755).", "r²SCAN Fermi sheets at 295 K, for the sum over their triangles, in our DFT code, in which at least one calculation stopped for want of memory, 2 runs: 119 to 308 s each on 16 vCPUs (AMD EPYC, Intel Xeon).", "r²SCAN Fermi sheets at 295 K, for the sum over their triangles, in our DFT code, 2 runs (22 atoms): 1,186 to 1,830 s each on 32 vCPUs (AMD EPYC).", "PBEsol Fermi sheets at 295 K, for the sum over their triangles, in our DFT code, in which at least one calculation stopped for want of memory, 2 runs: 159 to 262 s each on 16 vCPUs (AMD EPYC, Intel Xeon).", "PBEsol Fermi sheets at 295 K, for the sum over their triangles, in our DFT code, 2 runs (22 atoms): 636 to 2,847 s each on 32 vCPUs (AMD EPYC, Intel Xeon).", "LAK Fermi sheets at 295 K, for the sum over their triangles, in our DFT code, in which at least one calculation stopped for want of memory, 2 runs: 184 to 277 s each on 16 vCPUs (AMD EPYC).", "LAK Fermi sheets at 295 K, for the sum over their triangles, in our DFT code, in which at least one calculation stopped for want of memory, 2 runs: 191 to 520 s each on 32 vCPUs (AMD EPYC, Intel Xeon).", "LAK Fermi sheets at 295 K, for the sum over their triangles, in our DFT code, 2 runs (22 atoms): 3,048 to 3,194 s each on 32 vCPUs (AMD EPYC, Intel Xeon).", "HSE06 Fermi sheets at 295 K, for the sum over their triangles, in our DFT code, in which at least one calculation stopped for want of memory, 2 runs: 367 to 806 s each on 16 vCPUs (AMD EPYC, Intel Xeon).", "HSE06 Fermi sheets at 295 K, for the sum over their triangles, in our DFT code, in which at least one calculation stopped for want of memory, 2 runs: 411 to 561 s each on 32 vCPUs (Intel Xeon).", "HSE06 Fermi sheets at 295 K, for the sum over their triangles, in our DFT code, 2 runs (22 atoms): 6,250 to 10,815 s each on 32 vCPUs (AMD EPYC, Intel Xeon).", "r²SCAN with spin–orbit coupling Fermi sheets at 295 K, for the sum over their triangles, in our DFT code, in which at least one calculation stopped for want of memory: 440 s on 16 vCPUs (Intel Xeon).", "r²SCAN with spin–orbit coupling Fermi sheets at 295 K, for the sum over their triangles, in our DFT code, in which at least one calculation stopped for want of memory, 2 runs: 459 to 934 s each on 32 vCPUs (AMD EPYC).", "r²SCAN Fermi sheets at 0 K, for the sum over their triangles, in our DFT code (22 atoms): 352 s on 16 vCPUs (AMD EPYC)."]}